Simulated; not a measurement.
{"formula": "C6H15Cl3N3Sc", "space_group": "P2_1/m", "property": "orbital make-up of the electronic states", "method": {"name": "r²SCAN+rVV10, with Löwdin's projections of the states", "program": "our DFT code", "known_error": "In our tests on 61 crystals, our DFT code and VASP agreed within 0.05 eV on a centre and 1 point on a share nine times in ten, but another choice of orbitals often changes a share by 10 to 60% of itself, and typically moves a centre by 0.1 eV, or by 0.3 for an early metal's d and 0.7 for a metal's p."}, "notes": ["Our DFT code projects the states on free atoms' orbitals, made orthogonal by Löwdin's method, and our own script averages over energy, so counts and shares are approximate.", "A shell's centre is the mean energy of the middle 80% of its filled states, over all its element's atoms, and its marks are the means around their 10% and 90% points. Its count includes its share of the bonds, so a formally empty shell has one too.", "What a shell has below the lowest energy that is counted, as in the 2s bands of N, O and F, is left out, so its count can be short.", "Energies are from the valence-band top, and states are counted down to −12 eV. A shell may have gaps between its marks, so its centre is a mean and needn't be a level. Weight in a distant band can pull a mark far out, and the centre too.", "The shares of the highest filled and the lowest empty state are means over any states that are degenerate with them. Those within 0.3 eV can differ, since a flatter band nearby can outweigh that state.", "The rest of the states lies in shells that aren't named, such as most elements' outer s, or in no orbital, as between the atoms. Most metals' empty p shells aren't projected on, so their neighbours' counts and shares take in part of that weight.", "The d shell of Sc is wide enough to take in part of the neighbours' states, so its weight in the filled states can be too high.", "The remaining notes are on the crystal's structure and ground state.", "In a crystal of molecules, the gap in r²SCAN+rVV10 was typically 35 to 45% narrower than by G₀W₀ in our tests."], "structure": {"cell": {"a": 7.365, "b": 11.963, "c": 7.981, "beta": 119.34}, "sites": [["N", "2e", 0.2187, 0.25, 0.4902], ["N", "4f", 0.4811, 0.1533, 0.7442], ["H", "2e", 0.0876, 0.25, 0.1873], ["H", "2e", 0.7143, 0.25, 0.723], ["H", "2e", 0.7231, 0.25, 0.9518], ["H", "4f", 0.0545, 0.6758, 0.7193], ["H", "4f", 0.2494, 0.076, 0.4956], ["H", "4f", 0.3309, 0.5545, 0.0165], ["H", "4f", 0.3011, 0.5264, 0.2198], ["H", "4f", 0.4414, 0.1493, 0.4597], ["H", "4f", 0.4703, 0.5183, 0.7849], ["Sc", "2e", 0.2346, 0.25, 0.7909], ["C", "2e", 0.0388, 0.25, 0.2969], ["C", "2e", 0.6213, 0.25, 0.7968], ["C", "4f", 0.3491, 0.1496, 0.5347], ["C", "4f", 0.4135, 0.5477, 0.1727], ["Cl", "2e", 0.4572, 0.25, 0.1314], ["Cl", "4f", 0.0149, 0.0904, 0.7132]], "relaxed_in": "r²SCAN+rVV10", "starting_structure": "a measured one from the Crystallography Open Database"}, "values": {"filled_shells": {"N 2p": {"electrons_per_atom": 3.3, "centre_eV": -3.76, "lower_mark_eV": -7.7, "upper_mark_eV": -0.3}, "H 1s": {"electrons_per_atom": 0.7, "centre_eV": -4.7, "lower_mark_eV": -9.4, "upper_mark_eV": -1.5}, "Sc 3d": {"electrons_per_atom": 1.3, "centre_eV": -1.33, "lower_mark_eV": -3.2, "upper_mark_eV": -0.4}, "C 2p": {"electrons_per_atom": 3.0, "centre_eV": -4.77, "lower_mark_eV": -7.9, "upper_mark_eV": -2.5}, "Cl 3p": {"electrons_per_atom": 5.6, "centre_eV": -1.16, "lower_mark_eV": -1.9, "upper_mark_eV": -0.5}}, "shares_within_0.3_eV_of_the_valence_band_top_percent": {"N 2p": 42, "Cl 3p": 24, "H 1s": 17, "C 2p": 9, "Sc 3d": 3, "the rest": 5}, "shares_within_0.3_eV_of_the_conduction_band_bottom_percent": {"Sc 3d": 84, "Cl 3p": 8, "H 1s": 1, "C 2p": 1, "N 2p": 1, "the rest": 5}, "shares_of_the_highest_filled_state_percent": {"N 2p": 43, "Cl 3p": 20, "H 1s": 19, "C 2p": 9, "Sc 3d": 5, "the rest": 4}, "shares_of_the_lowest_empty_state_percent": {"Sc 3d": 81, "Cl 3p": 7, "H 1s": 2, "C 2p": 2, "N 2p": 2, "the rest": 7}}, "ground_state": {"method": "r²SCAN+rVV10", "program": "our DFT code", "energy_above_hull_meV_per_atom": 160, "magnetic_order": "none"}, "run_times": {"this_property": ["Our DFT code, r²SCAN+rVV10 single point with density of states (56 atoms, 48 k-points, 360-point k-mesh for the density of states): 71 s on 16 vCPUs (AMD EPYC)."]}}